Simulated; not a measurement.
{"formula": "K3NaAg2H6", "space_group": "P-3m1", "property": "band gap", "method": {"name": "HSE06, without phonons or spin–orbit coupling, but for the values that name the coupling", "program": "dft", "known_error": "In our tests on 80 compounds of Cu or Ag, HSE06 missed the measured gap by 0.35 eV on average, and was usually too narrow."}, "notes": ["HSE06's band edges were sought on its k-mesh, at points where the ground state's bands lie at or near their edges, and where its own levels pointed to a narrower gap. So a place that symmetry doesn't fix is usually taken from those bands, and is only rough.", "Coordinates of k are in the reciprocal axes of the conventional cell."], "values": {"band_gap_eV": 2.75, "gap_type": "indirect", "valence_top_at": "near k = (0.33, 0, 0.17)", "conduction_bottom_at": "Γ", "least_direct_gap_eV": 2.91, "least_direct_gap_at": "Γ", "band_gap_with_spin_orbit_eV": 2.75}, "structure": {"cell": {"a": 6.131, "c": 7.074}, "sites": [["K", "1a", 0, 0, 0], ["K", "2d", "1/3", "2/3", 0.2861], ["Na", "1b", 0, 0, 0.5], ["Ag", "2d", "1/3", "2/3", 0.7347], ["H", "6i", 0.1676, 0.8324, 0.7234]], "relaxed_in": "r²SCAN", "starting_structure": "a calculated one from the Alexandria database"}, "ground_state": {"method": "r²SCAN", "program": "dft", "energy_above_hull_meV_per_atom": 47, "band_gap_eV": 2.1, "magnetic_order": "none"}, "notes_on_the_results": {"notes": ["Spin–orbit coupling doesn't change the gap in r²SCAN on this structure, and so is taken not to change HSE06's."]}, "run_times": {"this_property": ["HSE06 single point with band energies (12 atoms, 4×4×4 k-mesh, bands at 2 k-points): 18 s on 16 vCPUs (Intel Xeon).", "r²SCAN+SOC single point with band energies (12 atoms, 4×4×4 k-mesh, with a search for the band edges over many further k-points): 3 s on 16 vCPUs (AMD EPYC).", "Together these used 5.6 vCPU-minutes.", "Of these, the runs added for a study of the band edges with spin–orbit coupling (methods run: r²SCAN+SOC) used 48 vCPU-seconds.", "A calculation may also rest on runs that weren't added for it."]}}